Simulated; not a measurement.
{"formula": "C26H6F4N4S4", "space_group": "P-1", "property": "band gap", "method": {"name": "HSE06, without phonons or spin–orbit coupling, but for the values that name the coupling", "program": "dft", "known_error": ""}, "notes": ["Coordinates of k are in the reciprocal axes of the conventional cell."], "structure": {"cell": {"a": 7.628, "b": 7.768, "c": 9.337, "alpha": 99.32, "beta": 100.78, "gamma": 94.98}, "sites": [["C", "2i", 0.0256, 0.0551, 0.3708], ["C", "2i", 0.0358, 0.8348, 0.526], ["C", "2i", 0.0656, 0.8832, 0.3907], ["C", "2i", 0.1317, 0.7718, 0.2858], ["C", "2i", 0.1609, 0.8157, 0.1501], ["C", "2i", 0.1843, 0.6052, 0.3044], ["C", "2i", 0.2605, 0.4064, 0.9074], ["C", "2i", 0.2826, 0.2418, 0.9391], ["C", "2i", 0.3486, 0.1395, 0.8267], ["C", "2i", 0.3747, 0.2277, 0.7116], ["C", "2i", 0.4387, 0.1265, 0.5964], ["C", "2i", 0.4645, 0.9556, 0.6307], ["C", "2i", 0.4738, 0.1699, 0.4637], ["H", "2i", 0.2145, 0.5141, 0.9733], ["H", "2i", 0.2513, 0.199, 0.0369], ["H", "2i", 0.4513, 0.2976, 0.4361], ["N", "2i", 0.1906, 0.8384, 0.0369], ["N", "2i", 0.237, 0.4703, 0.3094], ["S", "2i", 0.3193, 0.4384, 0.7437], ["S", "2i", 0.4049, 0.9266, 0.7979], ["F", "2i", 0.0481, 0.1085, 0.2473], ["F", "2i", 0.0695, 0.6769, 0.5519]], "relaxed_in": "r²SCAN+rVV10", "starting_structure": "a measured one from the Crystallography Open Database"}, "values": {"band_gap_eV": 0.7, "gap_type": "indirect, but nearly direct", "valence_top_at": "zone-boundary point k = (0.5, 0, −0.5)", "conduction_bottom_at": "zone-boundary point k = (0.5, 0, 0)", "least_direct_gap_eV": 0.72, "least_direct_gap_at": "zone-boundary point k = (0.5, 0, −0.5)", "band_gap_with_spin_orbit_eV": 0.7}, "ground_state": {"method": "r²SCAN+rVV10", "program": "dft", "energy_above_hull_meV_per_atom": 400, "band_gap_eV": 0.42, "magnetic_order": "none"}, "notes_on_the_results": {"notes": ["Spin–orbit coupling doesn't change the gap in r²SCAN on this structure, and so is taken not to change HSE06's.", "The remaining notes are on the crystal's structure and ground state.", "Its volume ends 6% smaller than in the measured structure from which it began. The calculation leaves out thermal and zero-point expansion."]}, "run_times": {"this_property": ["HSE06 single point with band energies (44 atoms, 30 k-points, bands at 7 k-points): 36 s on 32 vCPUs (AMD EPYC).", "r²SCAN single point, 2 runs (44 atoms): 6 s (18 k-points) and 14 s (75 k-points) on 16 vCPUs (AMD EPYC).", "r²SCAN single point with band energies, 3 runs (44 atoms, 48 k-points): from 15 s (bands at 15 k-points) to 27 s (bands at 181 k-points) on 16 vCPUs (AMD EPYC), summing to 58 s.", "r²SCAN+SOC single point with band energies (44 atoms, 32 k-points, with a search for the band edges over many further k-points): 25 s on 16 vCPUs (AMD EPYC).", "Together these used 47 vCPU-minutes.", "Of these, the runs added for a study of the band edges with spin–orbit coupling (methods run: r²SCAN, r²SCAN+SOC) used 27 vCPU-minutes.", "A calculation may also rest on runs that weren't added for it."]}}